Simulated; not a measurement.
{"material": "P-3m1 PdTe₂(0001) on Pm-3m VIr₃(111)", "family": "joints between two conductors", "design": {"substrate": "VIr3", "film": "PdTe2", "fit": 1}, "method": "One abrupt interface between two stoichiometric slabs in vacuum, at 0 K, with the film strained to the substrate. Indices are on the axes of each space group's standard setting. Each crystal was relaxed beforehand in r²SCAN+rVV10 in VASP. The learned potential PET-MAD ranked its faces and endings, and with D3 chose the arrangement, and but for magnetic metals and some other magnets set the film's thinning and inner displacements and each slab's far face, which DFT holds as they are. r²SCAN+rVV10 in our DFT code (PAW, 480 eV, dipole correction) relaxed up to 6 Å on each side of the interface, and the same atoms of each slab alone, for up to three pairs of endings. The values are those of the pair with the highest work of separation less the cost of its two cuts, which is the potential's less what the bare slabs gain in DFT.", "check_against_measurements": {"summary": "The works were compared with published values for 30 pairs. The 6 pairs of solid elements, whose values rest on estimated surface energies, were 0.27 J/m² off (root mean square), but the 24 of a metal on a carbide, nitride or boride, mostly measured as liquid drops and then raised by 28% (the median by which the solid metals' calculated surface energies exceed their liquids' measured surface tensions), were 1.3 J/m² too high on average, and their differences hardly beat predicting none (1.15 against 1.26 J/m²). The work functions of 41 faces, nearly all of elements, were 0.31 eV off, and 0.11 eV too low on average. Works between other compounds, and the distance, are unchecked. About a fifth of the library was added after this comparison: most of its magnets, ordered alloys and semimetals, every crystal of over 24 atoms, and those with Pr, Nd or a noble gas.", "properties": {"work of separation": {"bar": "missed, with an error in a change of 1.18 J/m², against a bar of 0.45 and 1.44 for predicting no change", "least_change_taken_as_resolved": "1.45 J/m²"}, "contact potential": {"bar": "missed, with an error in a change of 0.41 eV, against a bar of 0.30 and 0.82 for predicting no change", "least_change_taken_as_resolved": "0.45 eV"}}}, "warnings": ["Nothing tests how far the two crystals would react in time, or whether this interface could be grown. Other faces, endings or oxygen contents can give very different values."], "substrate": {"formula": "VIr3", "space_group": "Pm-3m", "lattice_lengths_A": [3.8, 3.8, 3.8], "face": "(111)", "cells_in_the_ending": 1, "outer_planes_before_relaxing": "VIr₃, VIr₃ at 2.2 Å", "on_the_relaxed_bare_face": "each element's outermost atom lies at a depth of 0.0 Å for Ir and 0.1 Å for V", "bare_work_function_eV": 5.49}, "film": {"formula": "PdTe2", "space_group": "P-3m1", "lattice_lengths_A": [4.056, 4.056, 5.169], "face": "(0001)", "cells_in_the_ending": 1, "outer_planes_before_relaxing": "Te, Pd at 1.4 Å, Te at 2.7 Å", "on_the_relaxed_bare_face": "each element's outermost atom lies at a depth of 0.0 Å for Te and 1.4 Å for Pd", "note": "The lattice lengths are the unstrained crystal's, and the bare levels the strained film's.", "bare_work_function_eV": 4.88}, "fit": "7 cells of PdTe₂(0001) on 4 of VIr₃(111), with [1-540] along [10-1], in 100.0 Å² and 159 atoms; the film is strained by +0.2% and +0.2% in the plane and +0.0% along its normal", "values": {"work_of_separation_J_per_m2": 2.35, "shortest_distance_across_A": 2.58, "contact_potential_eV": -0.61}, "standard_errors": {}, "definitions": {"work_of_separation_J_per_m2": "The energy to part the interface into two relaxed slabs, with the film still strained.", "shortest_distance_across_A": "The shortest distance between an atom of the substrate and one of the film.", "contact_potential_eV": "The film's work function less the substrate's, on the bare faces that join."}, "search": ["the learned potential PET-MAD, with D3's dispersion, relaxed 32 placings, and has a work of separation of 2.29 J/m² for this one", "VIr₃ ends, before relaxing and in one cell of its face, in VIr₃, VIr₃ at 2.2 Å", "PdTe₂ ends, before relaxing and in one cell of its face, in Te, Pd at 1.4 Å, Te at 2.7 Å"], "other_endings": [], "bonding": "shortest distance across 2.58 Å (Te–Ir, the film's atom first); contacts within 1.17 times their covalent radii and 0.7 Å of both atoms' shortest: Te–Ir 12.0 per nm² at 2.58–2.97 Å, Te–V 3.0 per nm² at 2.70 Å", "structure": {"cell_A": [[10.747, 0.0, 0.0], [-5.374, 9.307, 0.0], [0.0, 0.0, 40.32]], "symbols": "V Ir Ir Ir V Ir Ir Ir V Ir Ir Ir V Ir Ir Ir V Ir Ir Ir V Ir Ir Ir V Ir Ir Ir V Ir Ir Ir V Ir Ir Ir V Ir Ir Ir V Ir Ir Ir V Ir Ir Ir V Ir Ir Ir V Ir Ir Ir V Ir Ir Ir V Ir Ir Ir V Ir Ir Ir V Ir Ir Ir V Ir Ir Ir V Ir Ir Ir V Ir Ir Ir V Ir Ir Ir V Ir Ir Ir V Ir Ir Ir Te Pd Te Te Pd Te Te Pd Te Te Pd Te Te Pd Te Te Pd Te Te Pd Te Te Pd Te Te Pd Te Te Pd Te Te Pd Te Te Pd Te Te Pd Te Te Pd Te Te Pd Te Te Pd Te Te Pd Te Te Pd Te Te Pd Te Te Pd Te Te Pd Te", "substrate_atoms": 96, "positions_from_the_learned_potential_A": [[2.69, 1.55, 7.07], [-1.31, 3.86, 7.01], [0.0, 1.59, 7.01], [1.32, 3.86, 7.01], [-0.0, 3.1, 9.05], [4.03, 0.77, 9.14], [2.69, 3.11, 9.14], [1.34, 0.77, 9.14], [-5.37, 9.31, 11.39], [1.34, 2.32, 11.34], [2.69, 0.0, 11.33], [9.4, 2.33, 11.33], [2.69, 1.55, 13.43], [-1.35, 3.87, 13.54], [0.01, 1.55, 13.53], [1.34, 3.88, 13.53], [0.01, 3.11, 15.82], [4.03, 0.78, 15.72], [2.68, 3.1, 15.72], [1.35, 0.77, 15.72], [10.72, 0.03, 17.77], [1.32, 2.3, 17.88], [-2.65, 9.3, 17.87], [9.4, 2.33, 17.9], [0.0, 6.2, 7.07], [-4.0, 8.51, 7.01], [-2.68, 6.24, 7.01], [-1.37, 8.51, 7.01], [-2.69, 7.76, 9.05], [1.35, 5.43, 9.14], [-0.0, 7.76, 9.14], [-1.35, 5.43, 9.14], [-2.68, 4.65, 11.39], [-1.34, 6.98, 11.34], [0.0, 4.66, 11.33], [6.71, 6.98, 11.33], [-0.0, 6.21, 13.44], [-4.03, 8.53, 13.53], [-2.68, 6.21, 13.54], [-1.35, 8.54, 13.53], [-2.69, 7.76, 15.82], [1.34, 5.43, 15.73], [-0.01, 7.74, 15.71], [-1.33, 5.42, 15.74], [-2.68, 4.65, 17.76], [-1.33, 6.97, 17.91], [0.04, 4.63, 17.91], [-4.02, 7.02, 17.91], [8.06, 1.55, 7.07], [4.06, 3.86, 7.01], [5.38, 1.59, 7.01], [6.69, 3.86, 7.01], [5.37, 3.1, 9.05], [9.41, 0.77, 9.14], [8.06, 3.11, 9.14], [6.71, 0.77, 9.14], [0.0, 9.31, 11.39], [6.72, 2.32, 11.34], [8.06, 0.0, 11.33], [4.03, 2.33, 11.33], [8.06, 1.55, 13.44], [4.03, 3.87, 13.53], [5.38, 1.55, 13.53], [6.71, 3.89, 13.54], [5.38, 3.1, 15.82], [9.4, 0.79, 15.71], [8.04, 3.1, 15.74], [6.72, 0.78, 15.73], [-0.01, 9.27, 17.77], [6.69, 2.31, 17.91], [2.69, 9.29, 17.88], [4.03, 2.36, 17.87], [5.37, 6.2, 7.07], [1.37, 8.51, 7.01], [2.69, 6.24, 7.01], [4.0, 8.51, 7.01], [2.68, 7.76, 9.05], [6.72, 5.43, 9.14], [5.37, 7.76, 9.14], [4.02, 5.43, 9.14], [2.69, 4.65, 11.39], [4.03, 6.98, 11.34], [5.37, 4.66, 11.33], [1.34, 6.98, 11.33], [5.37, 6.2, 13.44], [1.35, 8.54, 13.54], [2.68, 6.21, 13.54], [4.03, 8.53, 13.54], [2.69, 7.76, 15.82], [6.73, 5.44, 15.74], [5.38, 7.76, 15.73], [4.05, 5.43, 15.71], [2.73, 4.66, 17.77], [4.02, 6.99, 17.88], [5.38, 4.66, 17.91], [1.36, 6.99, 17.88], [-1.92, 8.65, 33.31], [0.38, 8.21, 31.95], [-1.15, 6.44, 30.61], [-1.92, 8.66, 28.15], [0.39, 8.21, 26.79], [-1.15, 6.44, 25.42], [-1.93, 8.68, 23.06], [0.38, 8.24, 21.71], [-1.19, 6.5, 20.43], [0.38, 2.0, 33.31], [2.69, 1.56, 31.95], [-4.22, 9.09, 30.61], [0.39, 2.01, 28.15], [2.69, 1.56, 26.79], [-4.22, 9.1, 25.42], [0.41, 1.99, 23.06], [2.68, 1.56, 21.63], [-4.1, 8.96, 20.1], [4.99, 7.32, 33.31], [-3.45, 6.88, 31.95], [5.76, 5.11, 30.61], [4.99, 7.33, 28.15], [-3.45, 6.88, 26.79], [5.76, 5.11, 25.42], [4.96, 7.35, 23.08], [-3.49, 6.87, 21.74], [5.72, 5.04, 20.42], [-2.69, 4.66, 33.31], [-0.38, 4.22, 31.95], [8.83, 2.45, 30.61], [-2.69, 4.67, 28.15], [-0.38, 4.22, 26.79], [8.83, 2.45, 25.42], [-2.69, 4.66, 23.16], [-0.38, 4.25, 21.74], [8.9, 2.45, 20.42], [7.29, 0.68, 33.31], [9.6, 0.23, 31.95], [2.69, 7.76, 30.61], [7.29, 0.68, 28.15], [9.6, 0.23, 26.79], [2.69, 7.77, 25.42], [7.27, 0.64, 23.08], [9.62, 0.22, 21.71], [2.69, 7.76, 20.09], [1.15, 5.99, 33.31], [3.46, 5.55, 31.95], [1.92, 3.78, 30.61], [1.15, 6.0, 28.15], [3.46, 5.55, 26.79], [1.92, 3.78, 25.42], [1.18, 6.0, 23.08], [3.43, 5.53, 21.71], [1.74, 3.74, 20.1], [4.22, 3.33, 33.31], [6.53, 2.89, 31.95], [4.99, 1.12, 30.61], [4.22, 3.34, 28.15], [6.53, 2.89, 26.79], [4.99, 1.12, 25.42], [4.19, 3.31, 23.06], [6.54, 2.87, 21.74], [5.05, 1.29, 20.1]], "relaxed_positions_A": [[2.69, 1.55, 7.07], [-1.31, 3.86, 7.01], [0.0, 1.59, 7.01], [1.32, 3.86, 7.01], [-0.0, 3.1, 9.05], [4.03, 0.77, 9.14], [2.69, 3.11, 9.14], [1.34, 0.77, 9.14], [-5.37, 9.31, 11.39], [1.34, 2.32, 11.34], [2.69, 0.0, 11.33], [9.4, 2.33, 11.33], [2.69, 1.55, 13.45], [-1.34, 3.87, 13.54], [0.01, 1.55, 13.53], [1.34, 3.88, 13.53], [0.0, 3.11, 15.85], [4.04, 0.77, 15.73], [2.69, 3.11, 15.73], [1.34, 0.78, 15.73], [10.72, 0.02, 17.79], [1.32, 2.32, 17.88], [-2.67, 9.3, 17.88], [9.38, 2.34, 17.9], [0.0, 6.2, 7.07], [-4.0, 8.51, 7.01], [-2.68, 6.24, 7.01], [-1.37, 8.51, 7.01], [-2.69, 7.76, 9.05], [1.35, 5.43, 9.14], [0.0, 7.76, 9.14], [-1.35, 5.43, 9.14], [-2.68, 4.65, 11.39], [-1.34, 6.98, 11.34], [0.0, 4.66, 11.33], [6.71, 6.98, 11.33], [0.0, 6.21, 13.45], [-4.03, 8.53, 13.53], [-2.68, 6.21, 13.54], [-1.34, 8.54, 13.53], [-2.69, 7.76, 15.85], [1.36, 5.43, 15.73], [-0.01, 7.76, 15.7], [-1.35, 5.42, 15.74], [-2.68, 4.65, 17.78], [-1.34, 6.97, 17.9], [0.02, 4.64, 17.89], [-4.03, 7.02, 17.89], [8.06, 1.55, 7.07], [4.06, 3.86, 7.01], [5.38, 1.59, 7.01], [6.69, 3.86, 7.01], [5.37, 3.1, 9.05], [9.41, 0.77, 9.14], [8.06, 3.11, 9.14], [6.71, 0.77, 9.14], [0.0, 9.31, 11.39], [6.72, 2.32, 11.34], [8.06, 0.0, 11.33], [4.03, 2.33, 11.33], [8.06, 1.55, 13.45], [4.03, 3.87, 13.53], [5.38, 1.55, 13.53], [6.72, 3.88, 13.53], [5.37, 3.1, 15.85], [9.41, 0.79, 15.71], [8.05, 3.12, 15.74], [6.71, 0.77, 15.72], [0.0, 9.27, 17.79], [6.69, 2.32, 17.88], [2.69, 9.29, 17.87], [4.03, 2.36, 17.88], [5.37, 6.2, 7.07], [1.37, 8.51, 7.01], [2.69, 6.24, 7.01], [4.0, 8.51, 7.01], [2.68, 7.76, 9.05], [6.72, 5.43, 9.14], [5.37, 7.76, 9.14], [4.02, 5.43, 9.14], [2.69, 4.65, 11.39], [4.03, 6.98, 11.34], [5.37, 4.66, 11.33], [1.34, 6.98, 11.33], [5.37, 6.2, 13.45], [1.35, 8.54, 13.53], [2.68, 6.2, 13.53], [4.04, 8.53, 13.53], [2.69, 7.76, 15.83], [6.73, 5.44, 15.74], [5.37, 7.77, 15.73], [4.04, 5.42, 15.71], [2.72, 4.66, 17.79], [4.02, 6.99, 17.86], [5.39, 4.67, 17.9], [1.36, 6.99, 17.87], [-1.9, 8.61, 33.35], [0.4, 8.16, 31.98], [-1.13, 6.39, 30.64], [-1.9, 8.61, 28.19], [0.4, 8.17, 26.82], [-1.13, 6.39, 25.45], [-1.91, 8.67, 23.05], [0.37, 8.2, 21.71], [-1.19, 6.45, 20.42], [0.4, 1.96, 33.35], [2.71, 1.51, 31.98], [-4.2, 9.05, 30.64], [0.4, 1.96, 28.19], [2.71, 1.52, 26.82], [-4.2, 9.05, 25.45], [0.42, 1.97, 23.06], [2.69, 1.54, 21.65], [-4.09, 8.95, 20.12], [5.01, 7.28, 33.35], [-3.43, 6.83, 31.98], [5.78, 5.06, 30.64], [5.01, 7.28, 28.19], [-3.43, 6.84, 26.82], [5.78, 5.06, 25.45], [4.98, 7.35, 23.07], [-3.46, 6.84, 21.76], [5.75, 5.04, 20.43], [-2.67, 4.62, 33.35], [-0.36, 4.17, 31.98], [8.85, 2.4, 30.64], [-2.67, 4.62, 28.19], [-0.36, 4.18, 26.82], [8.85, 2.4, 25.45], [-2.69, 4.64, 23.17], [-0.39, 4.22, 21.76], [8.88, 2.44, 20.43], [7.31, 0.63, 33.35], [9.62, 0.19, 31.98], [2.71, 7.72, 30.64], [7.31, 0.63, 28.19], [9.62, 0.19, 26.82], [2.71, 7.72, 25.45], [7.26, 0.62, 23.07], [9.62, 0.22, 21.71], [2.68, 7.76, 20.09], [1.17, 5.95, 33.35], [3.47, 5.5, 31.98], [1.94, 3.73, 30.64], [1.17, 5.95, 28.19], [3.48, 5.51, 26.82], [1.94, 3.73, 25.45], [1.21, 5.96, 23.07], [3.46, 5.51, 21.7], [1.73, 3.71, 20.12], [4.24, 3.29, 33.35], [6.54, 2.84, 31.98], [5.01, 1.07, 30.64], [4.24, 3.29, 28.19], [6.55, 2.85, 26.82], [5.01, 1.08, 25.45], [4.2, 3.3, 23.06], [6.54, 2.87, 21.75], [5.03, 1.29, 20.12]], "largest_force_eV_per_A": 0.014}, "run_times": ["structure search with the learned potential PET-MAD and D3 (159 atoms): 261 s on 16 vCPUs (AMD EPYC).", "r²SCAN+rVV10 relaxation of a slab in our DFT code, 3 runs (63 to 159 atoms): 76 to 617 s each on 16 vCPUs (Intel Xeon).", "r²SCAN+rVV10 single point of a slab in our DFT code (159 atoms): 518 s on 60 vCPUs (Intel Xeon).", "r²SCAN+rVV10 single point of a slab in our DFT code, 2 runs (63 to 96 atoms): 195 to 208 s each on 16 vCPUs (Intel Xeon)."]}